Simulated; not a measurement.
{"material": "amorphous C₅₈H₃₇Si₅ at 2.459 g/cm³", "nominal_atomic_percent": {"C": 58.0, "H": 37.0, "Si": 5.0}, "how_its_cells_were_made": "Learned potentials (NEPs) cooled 6 melts of about 135 atoms (starting temperature 4000 K) at 8.8 to 35 K/ps, at the stated density. Of several coolings of each, the amorphous one of lowest energy was annealed by the learned potential PET-MAD. The amorphous ones were 6 from NEP89. VASP, in r²SCAN+rVV10 without spin, then relaxed each glass's atoms at 0 K. Springs hindered gas molecules from forming while it was hot. The density is an input. So fast a quench leaves far more dangling bonds than a real film has, and the composition may really crystallise or unmix.", "cell": "Number 4 of 6. One cell's values scatter about the glass's.", "atoms_in_the_cell": {"C": 78, "H": 50, "Si": 7}, "structure": {"method": "A learned potential's quench, last relaxed in r²SCAN+rVV10 by our DFT code.", "cubic_cell_side_angstrom": 9.281, "positions_angstrom": {"C": [[6.9, 4.19, 8.0], [3.39, 8.08, 8.04], [0.28, 4.28, 3.13], [5.26, 3.73, 1.63], [2.78, 7.63, 5.62], [5.75, 1.41, 7.59], [0.43, 4.0, 0.47], [2.57, 4.73, 2.42], [8.41, 8.78, 5.54], [6.08, 8.02, 5.6], [1.48, 6.41, 3.8], [6.41, 1.74, 3.36], [2.53, 3.96, 5.21], [4.41, 2.7, 4.34], [2.77, 6.89, 4.3], [7.9, 4.43, 6.95], [6.02, 5.85, 2.56], [1.09, 3.91, 5.59], [6.13, 6.39, 1.19], [0.91, 2.81, 1.2], [7.18, 1.64, 2.1], [7.04, 8.38, 7.76], [4.97, 1.45, 0.76], [8.67, 8.72, 0.41], [0.96, 4.93, 6.66], [2.96, 2.82, 4.43], [6.99, 2.62, 4.47], [3.95, 5.18, 7.94], [0.89, 2.58, 6.19], [9.11, 5.18, 7.31], [5.32, 6.89, 3.51], [6.91, 7.6, 1.28], [0.47, 2.92, 2.54], [2.52, 7.14, 8.81], [7.31, 5.29, 2.98], [8.5, 0.8, 6.31], [8.97, 6.28, 8.22], [3.9, 7.47, 6.76], [8.35, 7.45, 1.02], [4.51, 2.48, 1.78], [4.07, 0.29, 0.76], [8.4, 4.86, 2.33], [9.15, 1.91, 5.67], [0.48, 1.69, 8.32], [5.59, 9.13, 7.69], [3.11, 5.8, 9.02], [4.97, 8.49, 6.44], [2.59, 0.96, 6.97], [1.45, 5.2, 3.02], [4.99, 4.84, 2.34], [0.43, 8.24, 5.0], [6.27, 8.68, 1.83], [3.75, 5.37, 2.72], [5.91, 6.72, 4.9], [5.42, 8.32, 2.98], [8.54, 2.57, 4.51], [9.23, 3.97, 4.55], [8.85, 4.95, 0.96], [0.01, 0.44, 1.28], [4.85, 1.88, 3.15], [2.62, 0.05, 7.92], [8.44, 0.93, 2.43], [4.65, 6.17, 7.04], [0.84, 1.46, 0.51], [8.69, 6.2, 0.24], [4.95, 2.09, 8.66], [3.87, 6.49, 3.53], [8.21, 9.04, 8.42], [9.23, 1.87, 3.3], [7.39, 7.95, 6.34], [1.64, 2.09, 7.33], [6.36, 0.81, 1.2], [1.35, 7.75, 6.08], [4.6, 8.6, 8.85], [0.32, 7.12, 4.09], [8.88, 0.68, 7.71], [5.19, 5.64, 5.73], [2.11, 7.75, 0.85]], "H": [[3.69, 5.84, 0.64], [2.81, 4.93, 4.84], [7.44, 1.09, 6.28], [7.26, 3.51, 8.77], [2.48, 2.77, 3.45], [9.09, 7.26, 7.8], [6.56, 5.1, 8.44], [6.25, 3.67, 1.22], [8.86, 7.39, 1.99], [7.4, 5.01, 6.17], [2.27, 5.16, 9.27], [5.26, 3.1, 8.79], [6.06, 3.74, 7.5], [7.89, 9.05, 4.61], [6.71, 3.65, 4.3], [7.73, 6.92, 6.37], [8.58, 4.74, 4.91], [4.82, 3.7, 4.19], [7.35, 5.09, 4.02], [6.62, 5.64, 0.59], [9.13, 2.6, 8.31], [1.87, 5.43, 6.93], [4.37, 5.26, 5.16], [1.21, 7.29, 1.22], [6.83, 7.46, 8.3], [5.51, 6.5, 7.62], [5.1, 7.76, 9.27], [5.13, 6.54, 0.81], [4.7, 4.62, 8.46], [1.23, 8.4, 6.94], [5.82, 4.77, 5.89], [3.03, 3.45, 9.24], [2.19, 2.92, 7.78], [3.08, 3.83, 6.14], [0.86, 4.17, 8.79], [8.17, 0.01, 2.96], [6.93, 6.42, 4.75], [6.79, 1.65, 7.82], [1.62, 7.03, 8.22], [0.95, 6.79, 6.31], [8.65, 6.86, 3.65], [8.15, 3.48, 6.52], [6.89, 0.67, 0.27], [2.54, 1.98, 4.95], [3.39, 4.45, 7.4], [2.22, 0.21, 2.75], [7.46, 2.61, 1.66], [2.87, 7.51, 1.61], [3.92, 2.12, 8.36], [0.71, 9.13, 1.9]], "Si": [[3.41, 0.14, 5.44], [2.8, 3.25, 1.37], [5.6, 1.96, 5.71], [1.36, 0.5, 4.16], [2.27, 0.27, 0.4], [3.95, 0.13, 2.75], [5.98, 0.17, 4.37]]}}, "density": {"method": "It's an input.", "g_per_cm3": 2.46}, "pressure": {"method": "The static pressure at that density, in r²SCAN+rVV10 by our DFT code.", "known_error": "It was within 1.5 GPa of VASP's in 19 films. It depends on the quench, and isn't a prediction of a deposited film's stress.", "caution": "Some of these results are doubtful; see the notes after them.", "gpa": 20.4, "notes_on_the_results": {"caution": ["At this density the quenched network is strongly compressed, so the values below aren't those of a film that is free of stress."]}}, "thermal_conductivity": {"method": "Calculated by the harmonic theory of Allen and Feldman, in r²SCAN+rVV10 without spin, by our plane-wave PAW DFT code. That relaxed the cell's atoms again at its volume, to 0.003 eV/Å, and found its force constants by perturbation theory, at 500 eV and the k-point (¼, ¼, ¼). They were interpolated to 4×4×4 wavevectors. The long-ranged forces of the Born charges are left out in this cell, where the filled and empty levels at that k-point, which may be a defect's, lie within 0.5 eV, and the levels there are smeared by 0.05 eV. A mode's diffusivity sums its couplings to the others by the heat flux, and we gave that sum's delta function a Gaussian's standard deviation of 2.6 meV, which is four spacings of the lower half of the modes. The modes have Bose–Einstein statistics, and the structure is frozen at every temperature. Anharmonicity, the long free paths of sound waves, any electrons' heat and a film's interfaces are left out.", "known_error": "It failed its check, and can read far too low. For 17 films of silicon nitride, silicon and carbon at room temperature, it gave a median 0.7 of the measured value, and 0.4 to 1.0 for eight in ten. It told them apart no better than one constant does. Hydrogenated silicon came out at a third of the measured value, and a bulk diamond-like carbon at under a tenth. Three carbon films read 0.8 to 1.5 at room temperature, and 0.4 to 0.9 at 100 K.", "cautions": ["Some of these results are doubtful; see the notes after them."], "at_300_k_w_per_m_k": 1.27, "along_x_y_and_z_at_300_k_w_per_m_k": [1.28, 1.25, 1.29], "by_temperature_w_per_m_k": {"100 K": 0.387, "150 K": 0.659, "200 K": 0.901, "250 K": 1.1, "300 K": 1.27, "400 K": 1.52, "500 K": 1.69, "600 K": 1.81}, "notes_on_the_results": {"cautions": ["In this cell, halving or doubling the Gaussian changes the value at 100 K by 19%."]}}, "run_times": ["r²SCAN+rVV10 relaxation, perturbation theory and Allen–Feldman sums in our DFT code (135 atoms): 499 s on 16 vCPUs (AMD EPYC)."]}